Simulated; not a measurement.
{"material": "amorphous Si₅₂Li₂₃B₁₆La₉ oxide", "nominal_atomic_percent": {"B": 6.32, "La": 3.56, "Li": 9.09, "O": 60.47, "Si": 20.55}, "how_its_cells_were_made": "The learned potential PET-MAD-S 1.6 cooled 6 melts of about 99 atoms (starting temperature 3900 to 4300 K) at 110 to 120 K/ps, with its pressure corrected to DFT's, to 45% of their starting temperature, and then to 300 K in a few ps. VASP, in r²SCAN+rVV10 without spin, then relaxed each glass's atoms and volume at 0 K. Springs kept the hot anions from pairing. So fast a quench leaves more disorder than a real glass has, and the composition may really crystallise or unmix.", "cell": "Number 2 of 6. One cell's values scatter about the glass's.", "atoms_in_the_cell": {"B": 7, "La": 4, "Li": 9, "O": 61, "Si": 20}, "structure": {"method": "A learned potential's quench, last relaxed in r²SCAN+rVV10 by our DFT code.", "cubic_cell_side_angstrom": 10.74, "positions_angstrom": {"B": [[1.49, 10.32, 6.84], [4.53, 3.05, 6.14], [9.35, 9.01, 5.34], [9.92, 3.26, 9.16], [7.12, 9.72, 4.77], [7.06, 8.67, 10.02], [6.56, 5.51, 9.34]], "La": [[3.1, 6.73, 7.04], [2.66, 0.3, 3.62], [1.13, 4.03, 1.42], [9.88, 10.09, 8.86]], "Li": [[2.14, 7.12, 3.05], [9.46, 2.79, 3.41], [2.25, 3.8, 9.09], [6.49, 7.96, 7.69], [3.22, 0.65, 7.87], [1.12, 1.63, 9.1], [9.32, 6.07, 2.74], [4.09, 2.94, 2.28], [1.79, 8.56, 9.12]], "O": [[8.39, 9.98, 5.19], [9.42, 2.05, 5.68], [7.54, 6.19, 10.02], [1.71, 6.92, 0.92], [5.17, 0.07, 8.43], [9.36, 8.33, 6.53], [0.11, 10.66, 6.43], [10.18, 8.71, 4.31], [6.78, 8.44, 4.39], [6.47, 5.73, 7.97], [0.4, 3.35, 9.65], [4.74, 1.27, 3.03], [10.34, 6.04, 5.72], [6.24, 0.04, 4.74], [10.43, 10.51, 2.25], [2.46, 1.85, 1.4], [4.94, 6.63, 3.72], [8.9, 4.16, 9.42], [7.15, 3.07, 0.83], [2.67, 4.82, 10.55], [7.74, 3.74, 6.74], [1.62, 10.23, 8.18], [2.9, 1.96, 9.31], [4.27, 6.51, 1.17], [3.18, 7.22, 9.44], [7.45, 1.1, 7.22], [3.22, 4.67, 2.71], [7.16, 0.0, 2.45], [4.98, 1.95, 6.8], [5.16, 7.62, 6.26], [0.99, 7.62, 7.46], [5.63, 8.68, 9.89], [7.07, 2.41, 3.43], [3.37, 2.9, 5.45], [6.33, 2.42, 9.07], [9.5, 2.22, 8.28], [6.29, 0.29, 0.01], [0.78, 1.41, 4.24], [5.7, 4.68, 9.98], [0.39, 0.58, 10.45], [0.37, 5.68, 3.12], [1.05, 4.05, 4.99], [5.77, 4.52, 2.41], [7.56, 8.86, 0.57], [2.48, 10.38, 5.94], [3.76, 10.67, 10.7], [2.1, 6.52, 4.94], [10.09, 6.05, 0.12], [7.79, 8.79, 8.91], [10.25, 2.31, 1.69], [1.69, 9.0, 3.0], [5.18, 4.25, 6.19], [10.21, 7.93, 1.88], [2.41, 4.49, 7.31], [9.52, 6.38, 8.22], [0.16, 8.45, 10.08], [8.79, 0.44, 0.36], [4.66, 2.5, 0.4], [1.15, 2.21, 6.76], [6.95, 5.96, 5.38], [8.5, 4.44, 2.74]], "Si": [[10.32, 7.06, 6.97], [0.1, 9.08, 2.87], [5.97, 3.14, 10.48], [5.9, 7.18, 4.91], [8.5, 2.33, 6.98], [4.52, 5.58, 2.51], [3.32, 1.56, 0.06], [0.19, 1.39, 5.7], [6.63, 4.9, 6.56], [7.18, 3.69, 2.36], [2.0, 3.48, 6.16], [3.05, 6.35, 0.05], [6.25, 0.99, 3.4], [5.12, 10.22, 9.98], [0.2, 7.41, 0.52], [6.0, 1.37, 7.91], [0.8, 5.63, 4.66], [10.27, 0.86, 1.03], [7.48, 10.45, 0.93], [9.08, 5.75, 9.62]]}}, "density": {"method": "The volume that VASP's r²SCAN+rVV10 gave after the learned potential's quench.", "known_error": "It was 4% from the measured density (root mean square) in 45 oxide glasses and dense films.", "g_per_cm3": 2.99}, "thermal_conductivity": {"method": "Calculated by the harmonic theory of Allen and Feldman, in r²SCAN+rVV10 without spin, by our plane-wave PAW DFT code. That relaxed the cell's atoms again at its volume, to 0.003 eV/Å, and found its force constants by perturbation theory, at 500 eV and Γ. They were interpolated to 4×4×4 wavevectors, with the long-ranged forces of the Born charges. A mode's diffusivity sums its couplings to the others by the heat flux, and we gave that sum's delta function a Gaussian's standard deviation of 1.5 meV, which is four spacings of the lower half of the modes. The modes have Bose–Einstein statistics, and the structure is frozen at every temperature. Anharmonicity, the long free paths of sound waves, any electrons' heat and a film's interfaces are left out.", "known_error": "It usually reads low, and it failed its check on films. For about 55 bulk oxide glasses at room temperature, it gave a median 0.8 of the measured value, and 0.65 to 1.1 for eight in ten. About a quarter of those were measured as diffusivities, which we multiplied by our own heat capacities. For 19 oxide and nitride films the median was 0.8 too, but that range was 0.5 to 1.6, and it predicted the changes between one laboratory's films no better than assuming none. In–Zn and In–Ga–Zn oxides read 0.45 to 0.75, and no oxide of Hf or Zr could be checked. Other temperatures are nearly unchecked, and the cold values can be much lower still, as Si₃N₄'s was at 100 K.", "cautions": ["Some of these results are doubtful; see the notes after them."], "at_300_k_w_per_m_k": 0.734, "along_x_y_and_z_at_300_k_w_per_m_k": [0.804, 0.683, 0.715], "by_temperature_w_per_m_k": {"100 K": 0.367, "150 K": 0.508, "200 K": 0.608, "250 K": 0.68, "300 K": 0.734, "400 K": 0.807, "500 K": 0.854, "600 K": 0.884}, "notes_on_the_results": {"cautions": ["In this cell, some interpolated modes away from Γ are imaginary, and are left out."]}}, "dielectric_response": {"method": "Perturbation theory in r²SCAN+rVV10 by our DFT code, on a shifted 2×2×2 mesh, with the ions' part from the harmonic modes at Γ. One soft mode can dominate that part in a cell.", "known_error": "These weren't themselves checked against measurements. In 356 oxide cells both constants were a median 2% above those of a method in VASP, whose static constant erred by about 25% against measured oxides. That one was 1.6 to 1.8 times too high for five of nine films with much La or Zr, and only 0.4 to 0.6 of the four highest measured constants, those of Nb₂O₅, SrTa₂O₆, LaLuO₃ and a bismuth borate.", "electronic_dielectric_constant": 2.6, "static_dielectric_constant": 7.33, "mean_born_charges_e": {"B": 2.24, "La": 3.86, "Li": 1.07, "O": -1.72, "Si": 3.2}}, "run_times": ["r²SCAN+rVV10 relaxation, perturbation theory with a field and Allen–Feldman sums in our DFT code (101 atoms): 528 s on 16 vCPUs (AMD EPYC)."]}